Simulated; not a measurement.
{"formula": "Ti2AlC", "space_group": "R3m", "property": "surface energy and work function", "of": {"face": "(0 1 -1 2)", "terminations": ["Al, with Ti at 0.28 Å beneath it as cut", "Ti, with C at 0.57 Å, Ti at 1.14 Å and Al at 1.42 Å beneath it as cut"]}, "method": {"name": "r²SCAN on a slab", "program": "dft", "known_error": "In our r²SCAN tests, work functions were 0.2 eV too low on average and up to 0.7 (37 faces of 16 crystals), and five elements' mean surface energies within 21% of measurement; compounds' are untested."}, "notes": ["The surface stress is rough: in our test on one face of a metal, it went from 0.8 to 1.9 N/m with the mesh and the thickness.", "The slab's two sides differ, so its energy and stress are their means, and any pair of numbers is in the order of the terminations.", "The slab is bare and stoichiometric. A learned potential (PET-OMat) chose its cut and starting positions, from which r²SCAN relaxed it, with its middle held. A reconstruction may have been missed, and no other thickness was tried."], "caution": "The crystal's structure or ground state is in some doubt; see the notes after the results.", "structure": {"cell": {"a": 3.049, "c": 20.66}, "sites": [["Ti", "3a", 0, 0, 0], ["Ti", "3a", 0, 0, 0.2224], ["Al", "3a", 0, 0, 0.4446], ["C", "3a", 0, 0, 0.6119]], "relaxed_in": "r²SCAN", "starting_structure": "a calculated one from the Alexandria database", "slab": {"atoms": 24, "thickness_A": 15.4, "surface_cell": {"a": 3.05, "b": 7.11, "gamma": 90.0}}}, "values": {"mean_surface_energy_J_per_m2": 2.03, "work_function_eV": [3.81, 3.17], "mean_tensile_surface_stress_averaged_over_directions_N_per_m": 0.3, "outer_atoms_move_out_from_slab_middle_A": [{"Al": -0.65}, {"Ti": -0.21}]}, "ground_state": {"method": "r²SCAN", "program": "dft", "energy_above_hull_meV_per_atom": 27, "magnetic_order": "none"}, "notes_on_the_results": {"notes": ["The cut breaks 27.7 Ti–Ti (2.89 to 3.05 Å), 9.2 Al–Al (3.05 Å), 9.2 Ti–Al (2.89 to 2.90 Å) and 9.2 Ti–C (2.09 to 2.11 Å) bonds per nm², for the two new faces together.", "The remaining notes are on the crystal's structure and ground state.", "The crystal lies 27 meV per atom above another structure of this formula, one from the Materials Project in space group P6_3/mmc."]}, "run_times": {"this_property": ["The learned potential PET-OMat, first guess at the structure, which DFT may not use (4 atoms): 11 s on 4 vCPUs (AMD EPYC).", "The learned potential PET-OMat, screening and relaxations of candidate slabs, 3 runs (at most 112 atoms): from 30 s (1 face) to 2.2 min (13 faces) on 16 vCPUs, summing to 3.4 min.", "r²SCAN relaxation in a fixed cell, 2 runs (8 atoms, 144 k-points, cell with vacuum): 10 s (4 steps) and 21 s (5 steps) on 4 vCPUs.", "r²SCAN relaxation in a fixed cell, 2 runs (24 atoms, 72 k-points, cell with vacuum, 5 steps): 23 to 30 s each on 16 vCPUs (AMD EPYC).", "r²SCAN single point, 5 runs: from 10 s (8 atoms, 324 k-points, cell with vacuum) to 45 s (4 atoms, 3,744 k-points) on 4 vCPUs (AMD EPYC), summing to 2.2 min.", "r²SCAN single point, 2 runs (24 atoms, 144 k-points, cell with vacuum): 22 to 85 s each on 16 vCPUs.", "Together these used 1.8 vCPU-hours.", "These runs were for 4 cuts of its faces together."]}}